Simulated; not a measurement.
{"formula": "YScO3", "space_group": "Pnma", "property": "shifts of the vibrations at Γ with pressure", "method": {"name": "harmonic modes at Γ, from force constants by perturbation theory in r²SCAN, in cells with 2% less and more volume, with the shape and atoms relaxed", "program": "The DFT code, with our own scripts for the modes and their slopes", "known_error": "In our tests on 14 insulators without moments, half of 62 measured slopes, all under 10 cm⁻¹ per GPa, were met within 0.4, and nine in ten within 1.1."}, "notes": ["A Grüneisen parameter is −d ln ν/d ln V, and a slope is that times the frequency over the bulk modulus, both at zero pressure and 0 K.", "In our tests, two codes' Grüneisen parameters differed by up to 0.15 for lines above 170 cm⁻¹, and mostly by up to 0.4 for those from 90 to 150, and none under 90 was compared. For a line near 90 cm⁻¹ that pressure softens fast, they were −5.9 and −4.4.", "Polar modes are taken at their transverse frequencies.", "The remaining notes are on the crystal's structure and ground state.", "The gap in r²SCAN is typically 20 to 30% too narrow, by our tests."], "structure": {"cell": {"a": 5.712, "b": 7.911, "c": 5.421}, "sites": [["Y", "4c", 0.0631, 0.25, 0.4803], ["Sc", "4a", 0, 0, 0], ["O", "4c", 0.4433, 0.25, 0.6292], ["O", "8d", 0.1939, 0.5677, 0.691]], "relaxed_in": "r²SCAN", "starting_structure": "a calculated one from the Materials Project"}, "values": {"highest_mode_slope_cm-1_per_GPa": 4.9, "highest_mode_gruneisen_parameter": 1.29, "least_gruneisen_parameter_of_modes_from_50_cm-1": 0.0, "modes": [{"frequency_cm-1": 96, "symmetry": "Au", "allowed_in": "neither Raman nor infrared", "gruneisen_parameter": 0.0, "slope_cm-1_per_GPa": 0.0, "kinetic_energy_and_motion": "Y 48%, O 40%"}, {"frequency_cm-1": 115, "symmetry": "B2u", "allowed_in": "infrared", "gruneisen_parameter": 3.4, "slope_cm-1_per_GPa": 2.2, "kinetic_energy_and_motion": "O 71%, Y 21%"}, {"frequency_cm-1": 122, "symmetry": "B3u", "allowed_in": "infrared", "gruneisen_parameter": 1.4, "slope_cm-1_per_GPa": 1.0, "kinetic_energy_and_motion": "Y 70%, Sc 20%"}, {"frequency_cm-1": 127, "symmetry": "B3g", "allowed_in": "Raman", "gruneisen_parameter": 3.2, "slope_cm-1_per_GPa": 2.3, "kinetic_energy_and_motion": "Y 79%, O 21%"}, {"frequency_cm-1": 140, "symmetry": "B1u", "allowed_in": "infrared", "gruneisen_parameter": 1.6, "slope_cm-1_per_GPa": 1.3, "kinetic_energy_and_motion": "Y 74%, Sc 19%"}, {"frequency_cm-1": 140, "symmetry": "B1g", "allowed_in": "Raman", "gruneisen_parameter": 1.8, "slope_cm-1_per_GPa": 1.4, "kinetic_energy_and_motion": "Y 54%, O 46%"}, {"frequency_cm-1": 146, "symmetry": "Ag", "allowed_in": "Raman", "gruneisen_parameter": 2.0, "slope_cm-1_per_GPa": 1.6, "kinetic_energy_and_motion": "Y 89%"}, {"frequency_cm-1": 151, "symmetry": "B2g", "allowed_in": "Raman", "gruneisen_parameter": 1.2, "slope_cm-1_per_GPa": 1.0, "kinetic_energy_and_motion": "Y 95%"}, {"frequency_cm-1": 158, "symmetry": "Ag", "allowed_in": "Raman", "gruneisen_parameter": 1.8, "slope_cm-1_per_GPa": 1.6, "kinetic_energy_and_motion": "Y 66%, O 34%"}, {"frequency_cm-1": 170, "symmetry": "Au", "allowed_in": "neither Raman nor infrared", "gruneisen_parameter": 1.51, "slope_cm-1_per_GPa": 1.5, "kinetic_energy_and_motion": "Y 46%, O 34%, Sc 20%"}, {"frequency_cm-1": 188, "symmetry": "B1u", "allowed_in": "infrared", "gruneisen_parameter": 1.37, "slope_cm-1_per_GPa": 1.5, "kinetic_energy_and_motion": "O 53%, Y 35%"}, {"frequency_cm-1": 197, "symmetry": "B2u", "allowed_in": "infrared", "gruneisen_parameter": 0.6, "slope_cm-1_per_GPa": 0.7, "kinetic_energy_and_motion": "Sc 76%"}, {"frequency_cm-1": 210, "symmetry": "B2g", "allowed_in": "Raman", "gruneisen_parameter": 1.61, "slope_cm-1_per_GPa": 1.9, "kinetic_energy_and_motion": "Y 94%"}, {"frequency_cm-1": 217, "symmetry": "B3u", "allowed_in": "infrared", "gruneisen_parameter": 2.02, "slope_cm-1_per_GPa": 2.5, "kinetic_energy_and_motion": "O 50%, Y 32%, Sc 18%"}, {"frequency_cm-1": 223, "symmetry": "Au", "allowed_in": "neither Raman nor infrared", "gruneisen_parameter": 1.05, "slope_cm-1_per_GPa": 1.3, "kinetic_energy_and_motion": "Sc 78%, O 20%"}, {"frequency_cm-1": 235, "symmetry": "B1g", "allowed_in": "Raman", "gruneisen_parameter": 1.29, "slope_cm-1_per_GPa": 1.7, "kinetic_energy_and_motion": "O 68%, Y 32%"}, {"frequency_cm-1": 248, "symmetry": "B3u", "allowed_in": "infrared", "gruneisen_parameter": 1.47, "slope_cm-1_per_GPa": 2.1, "kinetic_energy_and_motion": "Sc 63%, O 20%, Y 17%"}, {"frequency_cm-1": 249, "symmetry": "Au", "allowed_in": "neither Raman nor infrared", "gruneisen_parameter": 0.6, "slope_cm-1_per_GPa": 0.8, "kinetic_energy_and_motion": "Sc 69%, O 30%"}, {"frequency_cm-1": 270, "symmetry": "Ag", "allowed_in": "Raman", "gruneisen_parameter": 1.28, "slope_cm-1_per_GPa": 2.0, "kinetic_energy_and_motion": "O 59%, Y 41%"}, {"frequency_cm-1": 285, "symmetry": "B2u", "allowed_in": "infrared", "gruneisen_parameter": 2.22, "slope_cm-1_per_GPa": 3.6, "kinetic_energy_and_motion": "Sc 79%, O 19%"}, {"frequency_cm-1": 292, "symmetry": "B3u", "allowed_in": "infrared", "gruneisen_parameter": 0.9, "slope_cm-1_per_GPa": 1.5, "kinetic_energy_and_motion": "O 87%"}, {"frequency_cm-1": 294, "symmetry": "B1u", "allowed_in": "infrared", "gruneisen_parameter": 1.36, "slope_cm-1_per_GPa": 2.3, "kinetic_energy_and_motion": "Sc 74%, O 22%"}, {"frequency_cm-1": 307, "symmetry": "B3g", "allowed_in": "Raman", "gruneisen_parameter": 0.71, "slope_cm-1_per_GPa": 1.2, "kinetic_energy_and_motion": "O 79%, Y 21%"}, {"frequency_cm-1": 308, "symmetry": "B1u", "allowed_in": "infrared", "gruneisen_parameter": 1.64, "slope_cm-1_per_GPa": 2.9, "kinetic_energy_and_motion": "Sc 62%, O 27%"}, {"frequency_cm-1": 314, "symmetry": "B2g", "allowed_in": "Raman", "gruneisen_parameter": 0.88, "slope_cm-1_per_GPa": 1.6, "kinetic_energy_and_motion": "O 93%"}, {"frequency_cm-1": 324, "symmetry": "Ag", "allowed_in": "Raman", "gruneisen_parameter": 1.26, "slope_cm-1_per_GPa": 2.3, "kinetic_energy_and_motion": "O 99%"}, {"frequency_cm-1": 335, "symmetry": "Au", "allowed_in": "neither Raman nor infrared", "gruneisen_parameter": 1.47, "slope_cm-1_per_GPa": 2.8, "kinetic_energy_and_motion": "O 53%, Sc 47%"}, {"frequency_cm-1": 344, "symmetry": "B3u", "allowed_in": "infrared", "gruneisen_parameter": 1.88, "slope_cm-1_per_GPa": 3.7, "kinetic_energy_and_motion": "Sc 60%, O 40%"}, {"frequency_cm-1": 344, "symmetry": "B1u", "allowed_in": "infrared", "gruneisen_parameter": 0.47, "slope_cm-1_per_GPa": 0.9, "kinetic_energy_and_motion": "O 82%"}, {"frequency_cm-1": 352, "symmetry": "B2u", "allowed_in": "infrared", "gruneisen_parameter": 1.42, "slope_cm-1_per_GPa": 2.9, "kinetic_energy_and_motion": "O 60%, Sc 27%"}, {"frequency_cm-1": 353, "symmetry": "B2g", "allowed_in": "Raman", "gruneisen_parameter": 1.12, "slope_cm-1_per_GPa": 2.2, "kinetic_energy_and_motion": "O 97%"}, {"frequency_cm-1": 380, "symmetry": "B1g", "allowed_in": "Raman", "gruneisen_parameter": 2.03, "slope_cm-1_per_GPa": 4.4, "kinetic_energy_and_motion": "O 92%"}, {"frequency_cm-1": 381, "symmetry": "B3u", "allowed_in": "infrared", "gruneisen_parameter": 1.57, "slope_cm-1_per_GPa": 3.4, "kinetic_energy_and_motion": "O 49%, Sc 34%, Y 17%"}, {"frequency_cm-1": 384, "symmetry": "B2u", "allowed_in": "infrared", "gruneisen_parameter": 1.51, "slope_cm-1_per_GPa": 3.3, "kinetic_energy_and_motion": "Sc 75%, O 25%; stretches Sc–O"}, {"frequency_cm-1": 387, "symmetry": "Au", "allowed_in": "neither Raman nor infrared", "gruneisen_parameter": 1.6, "slope_cm-1_per_GPa": 3.5, "kinetic_energy_and_motion": "Sc 61%, O 36%; stretches Sc–O"}, {"frequency_cm-1": 388, "symmetry": "B1u", "allowed_in": "infrared", "gruneisen_parameter": 1.85, "slope_cm-1_per_GPa": 4.1, "kinetic_energy_and_motion": "O 47%, Sc 40%; stretches Sc–O"}, {"frequency_cm-1": 432, "symmetry": "Au", "allowed_in": "neither Raman nor infrared", "gruneisen_parameter": 3.18, "slope_cm-1_per_GPa": 7.8, "kinetic_energy_and_motion": "O 91%; stretches Sc–O"}, {"frequency_cm-1": 437, "symmetry": "Ag", "allowed_in": "Raman", "gruneisen_parameter": 1.51, "slope_cm-1_per_GPa": 3.8, "kinetic_energy_and_motion": "O 98%"}, {"frequency_cm-1": 441, "symmetry": "B1u", "allowed_in": "infrared", "gruneisen_parameter": 1.17, "slope_cm-1_per_GPa": 2.9, "kinetic_energy_and_motion": "Sc 49%, O 46%; stretches Sc–O"}, {"frequency_cm-1": 443, "symmetry": "B3u", "allowed_in": "infrared", "gruneisen_parameter": 1.38, "slope_cm-1_per_GPa": 3.5, "kinetic_energy_and_motion": "O 53%, Sc 40%; stretches Sc–O"}, {"frequency_cm-1": 448, "symmetry": "B3g", "allowed_in": "Raman", "gruneisen_parameter": 1.58, "slope_cm-1_per_GPa": 4.0, "kinetic_energy_and_motion": "O 100%"}, {"frequency_cm-1": 459, "symmetry": "Ag", "allowed_in": "Raman", "gruneisen_parameter": 1.17, "slope_cm-1_per_GPa": 3.0, "kinetic_energy_and_motion": "O 100%"}, {"frequency_cm-1": 467, "symmetry": "B2u", "allowed_in": "infrared", "gruneisen_parameter": 2.03, "slope_cm-1_per_GPa": 5.4, "kinetic_energy_and_motion": "O 97%; stretches Sc–O"}, {"frequency_cm-1": 468, "symmetry": "B3g", "allowed_in": "Raman", "gruneisen_parameter": 2.19, "slope_cm-1_per_GPa": 5.8, "kinetic_energy_and_motion": "O 100%; stretches Sc–O"}, {"frequency_cm-1": 473, "symmetry": "B2g", "allowed_in": "Raman", "gruneisen_parameter": 1.22, "slope_cm-1_per_GPa": 3.3, "kinetic_energy_and_motion": "O 99%"}, {"frequency_cm-1": 474, "symmetry": "B2u", "allowed_in": "infrared", "gruneisen_parameter": 2.27, "slope_cm-1_per_GPa": 6.1, "kinetic_energy_and_motion": "O 93%; stretches Sc–O"}, {"frequency_cm-1": 490, "symmetry": "B1g", "allowed_in": "Raman", "gruneisen_parameter": 1.8, "slope_cm-1_per_GPa": 5.0, "kinetic_energy_and_motion": "O 100%; stretches Sc–O"}, {"frequency_cm-1": 500, "symmetry": "B3u", "allowed_in": "infrared", "gruneisen_parameter": 1.54, "slope_cm-1_per_GPa": 4.4, "kinetic_energy_and_motion": "O 95%; stretches Sc–O"}, {"frequency_cm-1": 502, "symmetry": "B1u", "allowed_in": "infrared", "gruneisen_parameter": 1.23, "slope_cm-1_per_GPa": 3.5, "kinetic_energy_and_motion": "O 97%; stretches Sc–O"}, {"frequency_cm-1": 506, "symmetry": "Au", "allowed_in": "neither Raman nor infrared", "gruneisen_parameter": 1.59, "slope_cm-1_per_GPa": 4.6, "kinetic_energy_and_motion": "O 96%; stretches Sc–O"}, {"frequency_cm-1": 508, "symmetry": "Ag", "allowed_in": "Raman", "gruneisen_parameter": 1.55, "slope_cm-1_per_GPa": 4.5, "kinetic_energy_and_motion": "O 100%; stretches Sc–O"}, {"frequency_cm-1": 541, "symmetry": "B2g", "allowed_in": "Raman", "gruneisen_parameter": 0.97, "slope_cm-1_per_GPa": 3.0, "kinetic_energy_and_motion": "O 100%"}, {"frequency_cm-1": 544, "symmetry": "B1u", "allowed_in": "infrared", "gruneisen_parameter": 1.18, "slope_cm-1_per_GPa": 3.6, "kinetic_energy_and_motion": "O 93%; stretches Sc–O"}, {"frequency_cm-1": 562, "symmetry": "B3u", "allowed_in": "infrared", "gruneisen_parameter": 0.89, "slope_cm-1_per_GPa": 2.8, "kinetic_energy_and_motion": "O 71%, Sc 28%"}, {"frequency_cm-1": 611, "symmetry": "B1g", "allowed_in": "Raman", "gruneisen_parameter": 1.64, "slope_cm-1_per_GPa": 5.7, "kinetic_energy_and_motion": "O 94%; stretches Sc–O"}, {"frequency_cm-1": 664, "symmetry": "B2g", "allowed_in": "Raman", "gruneisen_parameter": 1.09, "slope_cm-1_per_GPa": 4.1, "kinetic_energy_and_motion": "O 100%; stretches Sc–O"}, {"frequency_cm-1": 666, "symmetry": "B3g", "allowed_in": "Raman", "gruneisen_parameter": 1.29, "slope_cm-1_per_GPa": 4.9, "kinetic_energy_and_motion": "O 100%; stretches Sc–O"}], "bulk_modulus_GPa": 176, "percent_change_of_axes_for_1_percent_of_volume": {"a": 0.22, "b": 0.47, "c": 0.31}}, "ground_state": {"method": "r²SCAN", "program": "dft", "energy_above_hull_meV_per_atom": 15, "magnetic_order": "none"}, "notes_on_the_results": {"notes": ["A separate calculation of its harmonic spectrum, by frozen waves, found no imaginary mode at its own wavevectors."]}, "run_times": {"this_property": ["r²SCAN relaxation in a fixed cell, 8 runs (20 atoms, 150 k-points): from 10 s (2 steps) to 16 s (4 steps) on 16 vCPUs (AMD EPYC), summing to 1.7 min.", "r²SCAN DFPT Γ-point phonons with their ground state, 3 runs (20 atoms, 36 k-points): 29 to 37 s each on 16 vCPUs (AMD EPYC), summing to 98 s.", "Together these used 53 vCPU-minutes."]}}